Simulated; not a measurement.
{"fragment": "OH", "formula": "HO", "covered_by": "Cl*, 6 in the cell, or 5.6 a nm²", "face": "Rh(211)", "about": "Part of a network of reactions for the thermal atomic layer deposition of Rh on itself. The slab was cut from the crystal at rev-vdW-DF2's lattice (a = 3.811 Å), and is 8.4 Å thick, with its lowest 50% of atoms held. It has (111) terraces three atoms wide, between (100) steps. In rev-vdW-DF2's tests of this slab with Cl, CO and an adatom, a finer k-mesh than the energies' moved an energy of adsorption by up to 0.02 eV (1.3%), a wider cell (where the site was the same) by 0.006 eV (0.4%), and more held layers by 0.03 eV (1.7%), where the percentages are of those energies' mean size. The clean slab has no moment in rev-vdW-DF2, but r²SCAN+rVV10 has a magnetic state that is 2 meV an atom lower, which isn't used.", "method": "Plane-wave PAW DFT in our DFT code. rev-vdW-DF2 made the structures and vibrations, from starts that learned potentials proposed, and r²SCAN+rVV10, optB88-vdW and RPBE are single points on those structures. optB88-vdW is close kin to rev-vdW-DF2, so their agreement shows little. RPBE has no dispersion, so it binds large fragments too weakly, to the slab and to each other. A star marks what is adsorbed. Energies are electronic, with no zero-point energy unless they say so. PET-MAD ran with D3 dispersion. The slab is Rh72, with its lowest 36 atoms held, in a cell of 1.07 nm² by 22.5 Å, with a dipole correction. Its k-mesh is 2×2 shifted for structures and 3×3 for energies, which are extrapolated from a Gaussian smearing of 0.2 eV. Each energy had a search for lower electronic states. rev-vdW-DF2's also tested for a magnet, and the other methods have spin only where it found one. In a bond or a structure the slab's atoms are marked (s) and the layer's (l), and z is from the slab's highest atom under the layer alone. Atoms count as bonded within 1.22 times the sum of their covalent radii plus 0.1 Å, and hollows of different stacking aren't told apart. Wavenumbers are with the slab held still, so by the reduced mass the stretch of a bond to one of its atoms is too low, by up to about half where that atom is much the lighter. The layer is held still too, so the stretch of a heavy atom's bond to one of its light atoms can be several times too low. The layer's copies are spectators, and whatever the equation names is added to them. Every structure has that same count, which stay whole on the slab but are arranged anew, and its energy is taken against the layer alone, as its own search arranged it, which needn't be the lowest way. What is added can squeeze the spectators into the rest of a small cell, which can cost more than on a wide face at this coverage. Only a metal atom that is added, bare or in a complex, may bond to spectators, and not if one of its ligands is their like. Any other bond to one counts as another species, and so as another step. Whether such a layer would form, or last at a process's temperature, isn't tested here.", "the_layer_alone_in_rev-vdW-DF2": {"copies_by_their_bonds": {"Cl to 3 Rh": 3, "Cl to 2 Rh": 3}}, "known_errors": ["Against 9 binding energies of H, O and small molecules on Ru, Rh and Ir, derived from measurements, the mean absolute error was 0.33 eV (29% of the mean size) in rev-vdW-DF2, 0.49 (43%) in r²SCAN+rVV10, 0.33 (29%) in optB88-vdW and 0.29 (25%) in RPBE. In rev-vdW-DF2, all of them were too strong. RPBE's error is mostly that of NH₃ and two alkanes, which it binds too weakly or not at all. In rev-vdW-DF2, 7 differences between them of over 0.2 eV (0.61 on average) were 25% off, and 100% had the right sign. So rev-vdW-DF2 missed our pass mark (0.2 eV and 25%, with differences under 50% off and 85% right in sign). Trends between faces are barely tested. No measured case had a halogen, a precursor or a large ligand, or was on Mo or a compound.", "That check is of clean faces. Among spectators only two values were checked, water's binding among O on Ru and CO's barrier to burning among O on Rh (with 0.44 of a layer, against the measured 0.5), and the mean absolute error was 0.18 eV (20% of the mean size) in rev-vdW-DF2, 0.33 (37%) in r²SCAN+rVV10, 0.18 (21%) in optB88-vdW and 0.27 (30%) in RPBE. These are too few for a pass.", "A lower arrangement may exist. A fragment that is no step's reactant has seldom had such a start.", "Of 161 random states and tops on covered faces, a search twice as long from another seed found one lower by over 0.1 eV for 29 (18%), by 1.12 eV at most, and only a higher one for 25. It found one for 1 of the 2 that had none.", "In 14 random cases with no spin in the narrower cells, VASP's r²SCAN+rVV10 gave the saddles' heights over their two ends within 0.008 eV of this program's on average (1.0% of their mean size), and 0.04 eV at worst."], "search": "The learned potential PET-MAD relaxed 68 starts, and then 32 changes to the lowest. Some were set aside, as it bonded to a spectator (7 starts). Another learned potential relaxed the lowest again. DFT relaxed 5 of the proposed structures.", "reaction": "H2O(g) → OH* + 0.5 H2(g)", "its_energy_eV": {"covered": {"rev-vdW-DF2": 0.11, "r²SCAN+rVV10": 0.0, "optB88-vdW": 0.05, "RPBE": 0.56, "range": "0.56 eV, 311% of their mean size (0.11 eV without RPBE)", "signs": "too near zero to tell"}, "clean": {"rev-vdW-DF2": -0.58, "r²SCAN+rVV10": -0.7, "optB88-vdW": -0.62, "RPBE": -0.2}}, "rise_from_the_clean_face_eV": {"rev-vdW-DF2": 0.69, "r²SCAN+rVV10": 0.7, "optB88-vdW": 0.67, "RPBE": 0.76, "range": "0.09 eV, 13% of their mean size (0.03 eV without RPBE)", "signs": "agree"}, "in_rev-vdW-DF2": {"bonded": "O to 2 Rh", "bonded_on_the_clean_face": "O to 2 Rh", "bonds_to_the_slab_Å": {"O1–Rh(s)": [2.02, 2.1]}, "own_bonds_Å": {"O1–H2": 0.98}, "bader_charge_e": -0.38, "bader_charges_e": {"O1": -0.95, "H2": 0.56}, "work_function_eV": {"the_layer_alone": 5.68, "with_it": 5.76}, "wavenumbers_cm-1": "129 319 444 696 761 3525", "to_the_nearest_spectators_Å": ["H2–Cl(l) 2.68", "O1–Cl(l) 3.07", "O1–Cl(l) 3.26"], "structure_Å": "O1 0.00 0.00 1.37; H2 0.66 0.73 1.38; Rh(s) -1.44 0.26 -0.01; Rh(s) 0.74 -1.47 0.08; Cl(l) 3.19 1.60 1.21; Cl(l) 2.39 -1.88 1.78; Cl(l) -2.86 -1.56 1.22"}, "run_times": ["a search for a fragment's layers with the learned potential PET-MAD (90 atoms): 3,252 s on 16 vCPUs (AMD EPYC).", "anneals by molecular dynamics, and relaxations with a learned potential, and not DFT (78 atoms): 102 s on one shared H100.", "relaxations with a learned potential, and not DFT, 2 runs (78 to 80 atoms): 1 s each on one shared H100.", "rev-vdW-DF2 relaxation of a slab in our DFT code, 9 runs (78 to 80 atoms): 71 to 324 s each on 16 vCPUs (AMD EPYC, Intel Xeon).", "rev-vdW-DF2 single point on a slab in our DFT code, with a search for lower electronic states, 4 runs (78 to 80 atoms): 28 to 1,182 s each on 16 vCPUs (AMD EPYC, Intel Xeon).", "a search for a fragment's poses with the learned potential PET-MAD (74 atoms): 96 s on 16 vCPUs (AMD EPYC).", "a search for a fragment's poses among spectators with the learned potential PET-MAD (80 atoms): 195 s on 16 vCPUs (Intel Xeon).", "r²SCAN+rVV10 single point on a slab in our DFT code, with a search for lower electronic states, 2 runs (78 to 80 atoms): 156 to 314 s each on 16 vCPUs (AMD EPYC, Intel Xeon).", "optB88-vdW single point on a slab in our DFT code, with a search for lower electronic states, 2 runs (78 to 80 atoms): 44 to 79 s each on 16 vCPUs (AMD EPYC, Intel Xeon).", "RPBE single point on a slab in our DFT code, with a search for lower electronic states, 2 runs (78 to 80 atoms): 46 to 170 s each on 16 vCPUs (AMD EPYC, Intel Xeon).", "rev-vdW-DF2 force constants of an adsorbate by finite differences in our DFT code (80 atoms): 660 s on 16 vCPUs (Intel Xeon)."]}